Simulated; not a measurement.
{"formula": "CdAsP", "space_group": "I2_12_12_1", "property": "point defect", "of": {"defect": "As vacancy"}, "method": {"name": "DD-RSH-CAM supercell at one k-point, with the atoms held where r²SCAN left them after a search in PBEsol, and corrected for its size", "program": "VASP 6.6.1, with our DFT code for the band gap and the permittivities, and pydefect 0.10.1 for the correction"}, "notes": ["Charges from +3 to −1 were calculated, in a supercell of 48 atoms whose images lie 11.2 Å apart. There, at one mean-value k-point, away from Γ, VASP relaxed 14 defect structures with PBEsol, and then, with r²SCAN, the best at each charge that the defect held. A relaxation stops, often at its first step in the second functional, once it is predicted to gain under 4 meV more in the first or 8 meV in the second, and that gain is counted. One that runs out of steps may have up to 50 meV left. The size correction (after Kumagai and Oba) uses a static permittivity of 13.0 to 17.0 by axis.", "A shallow level's depth isn't the hybrid's own, since the model takes its mass and permittivity from the study in r²SCAN."], "values": {"host_band_gap_eV": 1.16, "stable_charges": [1, 0], "transition_levels": [{"charges": "+1/0", "above_valence_band_eV": 1.14, "below_conduction_band_eV": 0.01, "kind": "shallow donor"}]}, "structure": {"cell": {"a": 4.594, "b": 7.627, "c": 8.175}, "sites": [["Cd", "4a", 0.1351, 0, 0.25], ["As", "4b", 0.25, 0.5579, 0], ["P", "4c", 0, 0.25, 0.6711]], "relaxed_in": "r²SCAN", "starting_structure": "a calculated one from the Materials Project"}, "ground_state": {"method": "r²SCAN", "program": "our DFT code", "energy_above_hull_meV_per_atom": 30, "magnetic_order": "none"}, "notes_on_the_results": {"notes": ["VASP then ran DD-RSH-CAM on three of the defect's structures and on the perfect cell, with the atoms held. Those are the states that were stable in r²SCAN or might become so, and the hybrid hasn't tested any other charge. The valence-band top is the perfect cell's highest level, moved by r²SCAN's step from its k-point to the true top, and the gap of 1.2 eV is DD-RSH-CAM's by our DFT code. DD-RSH-CAM's share of exact exchange falls from 100% at short range to 9% at long range, which is the inverse of the crystal's electronic permittivity, and is half way between at 0.4 Å.", "As the Fermi level rises through the gap, the defect's charge goes from +1 to 0. (+1/0) is shallow: no deeper state of its electron was found, and a hydrogen-like model with a calculated band mass of 0.27 free-electron masses binds it by roughly 0.015 eV. No negative state was found to be stable in the gap (though the crossing (+1/−1) lies only 0.26 eV inside the conduction band).", "Counting from the valence-band top, the study from r²SCAN's energies, in HSE06's gap of 1.1 eV, has (+1/0) shallow, about 0.015 eV from the conduction-band bottom by a hydrogen-like model.", "At a charge of +1, its 2 nearest P (at first 2.33 Å away) move about 0.6 Å inwards, and its 2 nearest Cd (at first 2.74 Å away) move about 0.4 Å outwards, and two P have formed a bond of 2.26 Å.", "The remaining notes are on the crystal's structure and ground state.", "At its size, the gap in r²SCAN is typically 20 to 40% too narrow, by our tests, and can be under half the real one."], "on_the_method": {"known_error": "This sort of defect wasn't checked systematically, but donors' levels deeper than 0.1 eV were 0.4 eV from measured ones on average, and anion vacancies' 0.2 eV."}}, "run_times": {"this_property": ["Our DFT code, r²SCAN DFPT permittivity and Born charges with their ground state (6 atoms, 160 k-points, 640-point k-mesh for the density and further k-points of its own for the field's response): 38 s on 16 vCPUs (AMD EPYC).", "Our DFT code, RPA@r²SCAN dielectric matrix at one q-point with its ground state (6 atoms, 3 k-points, 1,286 empty bands, 150 eV screening cutoff): 15 s on 16 vCPUs (Intel Xeon).", "Our DFT code, DD-RSH-CAM single point (6 atoms, 144 k-points): 1.7 min on 16 vCPUs (Intel Xeon).", "Our DFT code, DD-RSH-CAM's screened stand-in single point with band energies (6 atoms, 144 k-points, bands at 2 k-points): 2.4 min on 16 vCPUs (Intel Xeon).", "Our DFT code, r²SCAN single point (6 atoms, 75 k-points): 4 s on 4 vCPUs (AMD EPYC 9R45).", "Our DFT code, HSE06 single point with band energies (6 atoms, 144 k-points, bands at 2 k-points): 67 s on 16 vCPUs (Intel Xeon).", "Our DFT code, r²SCAN single point with band energies (6 atoms, 144 k-points, bands at 4 k-points): 5 s on 4 vCPUs (AMD EPYC).", "Our DFT code, r²SCAN DFPT Γ-point phonons, permittivity and Born charges with their ground state (6 atoms, 160 k-points, 640-point k-mesh for the density and further k-points of its own for the field's response): 50 s on 16 vCPUs (AMD EPYC).", "pydefect, finite-size charge corrections, 15 runs: 2 to 3 s each on 4 vCPUs (AMD EPYC), summing to 33 s.", "Its runs, timed or not, include those on the perfect crystal, and the semilocal search for the defect's structures."]}}